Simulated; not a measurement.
{"formula": "AcTcO4F2", "space_group": "P1", "property": "orbital make-up of the electronic states", "method": {"name": "r²SCAN, with Löwdin's projections of the states", "program": "our DFT code", "known_error": "In our tests on 61 crystals, our DFT code and VASP agreed within 0.05 eV on a centre and 1 point on a share nine times in ten, but another choice of orbitals often changes a share by 10 to 60% of itself, and typically moves a centre by 0.1 eV, or by 0.3 for an early metal's d and 0.7 for a metal's p."}, "notes": ["Our DFT code projects the states on free atoms' orbitals, made orthogonal by Löwdin's method, and our own script averages over energy, so counts and shares are approximate.", "A shell's centre is the mean energy of the middle 80% of its filled states, over all its element's atoms, and its marks are the means around their 10% and 90% points. Its count includes its share of the bonds, so a formally empty shell has one too.", "What a shell has below the lowest energy that is counted, as in the 2s bands of N, O and F, is left out, so its count can be short.", "Energies are from the valence-band top, and states are counted down to −12 eV. A shell may have gaps between its marks, so its centre is a mean and needn't be a level. Weight in a distant band can pull a mark far out, and the centre too.", "The shares of the highest filled and the lowest empty state are means over any states that are degenerate with them. Those within 0.3 eV can differ, since a flatter band nearby can outweigh that state.", "The rest of the states lies in shells that aren't named, such as most elements' outer s, or in no orbital, as between the atoms. Most metals' empty p shells aren't projected on, so their neighbours' counts and shares take in part of that weight.", "The d shell of Ac is wide enough to take in part of the neighbours' states, so its weight in the filled states can be too high.", "The f shell of Ac is empty in the free atom, so its count is mixed in from other states, and its weight in the filled states depends much on the projection.", "The values leave out spin–orbit coupling.", "The remaining notes are on the crystal's structure and ground state.", "The gap in r²SCAN is typically 20 to 30% too narrow, by our tests."], "structure": {"cell": {"a": 4.712, "b": 4.741, "c": 6.737, "alpha": 73.74, "beta": 85.46, "gamma": 73.84}, "sites": [["Ac", "1a", 0, 0, 0], ["Tc", "1a", 0.4488, 0.3254, 0.493], ["O", "1a", 0.194, 0.6573, 0.377], ["O", "1a", 0.2642, 0.0647, 0.6231], ["O", "1a", 0.6595, 0.3813, 0.6667], ["O", "1a", 0.6745, 0.1895, 0.3095], ["F", "1a", 0.1082, 0.4865, 0.9605], ["F", "1a", 0.534, 0.8706, 0.0252]], "relaxed_in": "r²SCAN", "starting_structure": "a calculated one from the Alexandria database"}, "values": {"filled_shells": {"Ac 6d": {"electrons_per_atom": 0.9, "centre_eV": -2.09, "lower_mark_eV": -4.3, "upper_mark_eV": -0.9}, "Ac 5f": {"electrons_per_atom": 0.4, "centre_eV": -1.4, "lower_mark_eV": -3.6, "upper_mark_eV": -0.5}, "Tc 4d": {"electrons_per_atom": 4.2, "centre_eV": -4.05, "lower_mark_eV": -4.4, "upper_mark_eV": -3.6}, "O 2p": {"electrons_per_atom": 4.6, "centre_eV": -1.68, "lower_mark_eV": -4.2, "upper_mark_eV": -0.2}, "F 2p": {"electrons_per_atom": 5.6, "centre_eV": -1.15, "lower_mark_eV": -2.2, "upper_mark_eV": -0.4}}, "shares_within_0.3_eV_of_the_valence_band_top_percent": {"O 2p": 81, "F 2p": 16, "the rest": 2}, "shares_within_0.3_eV_of_the_conduction_band_bottom_percent": {"Tc 4d": 49, "O 2p": 45, "Ac 6d": 2, "Ac 5f": 1, "the rest": 2}, "shares_of_the_highest_filled_state_percent": {"O 2p": 90, "F 2p": 9, "the rest": 1}, "shares_of_the_lowest_empty_state_percent": {"Tc 4d": 50, "O 2p": 44, "Ac 5f": 1, "Ac 6d": 1, "the rest": 3}}, "ground_state": {"method": "r²SCAN", "program": "our DFT code", "energy_above_hull_meV_per_atom": 19, "magnetic_order": "none"}, "run_times": {"this_property": ["Our DFT code, r²SCAN single point with density of states (8 atoms, 144 k-points, 1,404-point k-mesh for the density of states): 70 s on 16 vCPUs (Intel Xeon)."]}}